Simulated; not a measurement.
{"material": "amorphous Zn₇₁Ga₁₉Sn₁₀ oxide", "family": "amorphous oxide semiconductors", "design": {"base": "Zn", "second": "Sn", "second_percent": 10, "third": "Ga", "third_percent": 19, "fourth": null, "fourth_percent": 0}, "nominal_atomic_percent": {"Ga": 8.66, "O": 54.44, "Sn": 4.56, "Zn": 32.35}, "method": "One cell of this glass, which learned potentials quenched from the melt and DFT then relaxed. One cell's values scatter about the glass's. Springs kept the hot anions from pairing. So fast a quench leaves more disorder than a real glass has, and the composition may really crystallise or unmix. VASP then calculated the cells in r²SCAN+rVV10 at one k-point, without spin. A cell counts as relaxed if no force is over 0.15 eV/Å. A learned potential proposes how the ions follow a strain or a field, and directions in which it slides are pinned. That can leave one cell's modulus a fifth too high. The moduli are Voigt's averages, an upper bound. Neighbours are counted within 1.32 times the cation's usual distance to its three nearest anions, and their means are over the cations. The mean bond length averages each kind of bond's median. The formation energy is from the elements' crystals and molecules, whose runs had their own cutoff and k-meshes, with no correction. The electrons' responses are plain r²SCAN's. The spectrum is of independent electrons on a finer mesh, with the empty bands raised by HSE06's shift. Tauc's line is fitted where α is 30,000 to 200,000 per cm, and no gap is given where it ends well below the cells' lowest transitions. The index is at 633 nm, from ε∞ in a finite field, with that spectrum's dispersion.", "check_against_measurements": {"summary": "Against measurements on dense films and bulk glasses of oxides and oxynitrides, this method's mean error, and its root-mean-square error in a change, were: density 1% low and 5% (45 cases); Young's modulus 18% low and 21% (29 cases); index 1% high and 3% (34 cases); dielectric constant κ 3% low and 37% (76 cases); Tauc gap 13% low and 23% (31 cases, and 1 with no value). Over amorphous materials of all sorts, they were 1% high and 2% for 50 bond lengths, and 1% high and 13% for 53 coordination numbers. No formation energy or thermal conductivity was compared.", "properties": {"density": {"bar": "met", "least_change_taken_as_resolved": "12%"}, "Young's modulus": {"bar": "missed, with an error in a change of 21% (23% among films), against a bar of 11% and 64% for predicting no change", "least_change_taken_as_resolved": "26%"}, "refractive index": {"bar": "missed, with an error in a change of 4.1% among films, against a bar of 3.5% and 19% for predicting no change", "least_change_taken_as_resolved": "7%"}, "dielectric constant κ": {"bar": "missed, with an error in a change of 37% (45% among films), against a bar of 15% and 90% for predicting no change", "least_change_taken_as_resolved": "57%"}, "mean bond length": {"bar": "missed, with an error in a change of 2.7% among films, against a bar of 2% and 22% for predicting no change", "least_change_taken_as_resolved": "4%"}, "mean coordination number": {"bar": "missed, with an error in a change of 13% (15% among films), against a bar of 10% and 69% for predicting no change", "least_change_taken_as_resolved": "17%"}}}, "atoms_in_the_cell": {"Ga": 10, "O": 56, "Sn": 4, "Zn": 33}, "density_g_per_cm3": 5.696, "youngs_modulus_gpa": 109.414, "mean_coordination": 4.489, "mean_bond_length_angstrom": 1.973, "formation_energy_ev_per_atom": -1.685, "bulk_modulus_gpa": 112.232, "shear_modulus_gpa": 40.902, "failures": [], "structure_from_the_learned_potential": {"cubic_cell_side_angstrom": 10.772, "positions_angstrom": {"Ga": [[9.322, 0.697, 6.775], [5.793, 7.642, 7.082], [10.592, 5.967, 5.138], [10.537, 9.708, 1.784], [0.182, 6.364, 1.705], [0.385, 7.341, 9.644], [7.759, 8.85, 2.776], [7.3, 9.828, 8.739], [4.225, 5.449, 5.696], [1.013, 4.26, 0.004]], "O": [[0.912, 4.671, 5.801], [0.837, 9.102, 9.197], [1.399, 6.782, 8.096], [2.363, 9.998, 6.374], [4.871, 7.014, 2.422], [7.459, 8.604, 7.302], [8.716, 4.016, 8.593], [0.455, 7.656, 5.412], [3.285, 6.643, 4.685], [10.042, 4.791, 0.784], [2.854, 0.485, 8.796], [8.955, 5.817, 6.089], [1.631, 3.259, 1.416], [3.945, 1.463, 3.265], [6.121, 9.493, 3.409], [9.525, 2.327, 2.585], [6.862, 1.88, 3.16], [6.755, 5.165, 0.15], [7.393, 4.894, 3.289], [1.92, 6.63, 2.408], [4.703, 0.98, 6.181], [5.55, 10.649, 8.866], [1.468, 1.653, 4.165], [8.683, 9.927, 9.924], [1.678, 3.737, 9.163], [10.569, 10.113, 6.613], [6.577, 8.452, 10.005], [6.699, 3.581, 6.175], [5.27, 2.679, 8.493], [3.124, 9.231, 3.65], [4.599, 4.22, 2.174], [7.735, 0.808, 7.787], [8.479, 0.054, 5.158], [0.406, 9.55, 3.485], [4.258, 3.857, 4.774], [7.811, 7.463, 1.641], [10.388, 1.287, 8.393], [1.291, 6.141, 0.002], [9.343, 6.875, 9.42], [0.616, 0.232, 0.761], [10.503, 8.041, 0.939], [6.519, 6.182, 8.055], [3.348, 8.977, 0.345], [4.283, 8.223, 8.058], [9.499, 2.401, 5.842], [10.192, 5.735, 3.332], [5.246, 9.131, 5.899], [3.826, 5.153, 7.434], [4.135, 6.11, 10.34], [4.143, 2.588, 10.767], [2.196, 2.328, 6.708], [8.76, 10.24, 2.084], [5.733, 0.245, 0.886], [5.774, 6.617, 5.411], [8.251, 8.15, 4.443], [7.611, 2.041, 10.625]], "Sn": [[4.082, 10.189, 7.409], [4.694, 8.148, 4.093], [5.741, 1.534, 10.127], [3.387, 2.077, 5.091]], "Zn": [[8.51, 1.731, 4.197], [3.419, 2.635, 1.83], [1.895, 10.5, 4.396], [0.587, 1.843, 2.203], [7.106, 9.585, 5.453], [8.808, 2.202, 9.113], [8.495, 8.181, 0.0], [8.055, 1.255, 1.566], [2.154, 10.165, 10.335], [1.295, 0.663, 7.457], [7.664, 6.256, 4.647], [1.622, 4.824, 7.569], [0.572, 2.812, 5.521], [9.127, 4.236, 2.55], [5.808, 4.411, 7.753], [1.709, 7.869, 3.911], [3.482, 5.549, 2.952], [3.094, 7.198, 0.892], [8.589, 5.035, 10.195], [4.883, 4.424, 0.232], [6.527, 6.047, 1.92], [6.299, 1.842, 6.897], [10.401, 10.598, 9.673], [3.272, 6.666, 8.698], [5.987, 6.669, 9.908], [5.512, 0.477, 2.821], [8.454, 6.8, 7.716], [3.163, 2.513, 8.833], [8.541, 3.94, 6.681], [1.084, 8.564, 7.109], [9.899, 9.2, 4.96], [5.956, 3.556, 3.6], [5.145, 9.341, 0.108]]}}, "structure_relaxed_by_dft": {"cubic_cell_side_angstrom": 10.72, "positions_angstrom": {"Ga": [[9.274, 0.712, 6.747], [5.773, 7.617, 7.057], [10.549, 5.957, 5.093], [10.494, 9.679, 1.757], [0.199, 6.313, 1.695], [0.397, 7.35, 9.646], [7.73, 8.769, 2.742], [7.274, 9.796, 8.701], [4.224, 5.411, 5.791], [1.037, 4.236, 0.008]], "O": [[0.916, 4.661, 5.752], [0.849, 9.114, 9.175], [1.372, 6.782, 8.078], [2.365, 9.938, 6.304], [4.821, 6.925, 2.439], [7.45, 8.583, 7.255], [8.265, 3.997, 8.454], [0.448, 7.646, 5.401], [3.277, 6.627, 4.761], [9.98, 4.732, 0.734], [2.848, 0.509, 8.737], [8.923, 5.803, 6.058], [1.654, 3.286, 1.459], [3.88, 1.395, 3.255], [6.087, 9.402, 3.37], [9.467, 2.297, 2.538], [6.809, 1.843, 3.178], [6.709, 5.103, 0.125], [7.366, 4.852, 3.284], [1.922, 6.529, 2.462], [4.659, 0.974, 6.123], [5.508, 10.587, 8.827], [1.436, 1.654, 4.144], [8.665, 9.902, 9.88], [1.596, 3.697, 9.089], [10.542, 10.096, 6.616], [6.564, 8.421, 9.963], [6.649, 3.546, 5.98], [5.285, 2.675, 8.401], [3.129, 9.169, 3.583], [4.621, 4.15, 2.189], [7.671, 0.819, 7.728], [8.465, 0.037, 5.122], [0.415, 9.509, 3.458], [4.138, 3.885, 4.738], [7.787, 7.359, 1.627], [10.31, 1.369, 8.358], [1.314, 6.114, 0.027], [9.31, 6.82, 9.372], [0.64, 0.273, 0.755], [10.466, 8.001, 0.918], [6.506, 6.181, 8.026], [3.338, 8.941, 0.386], [4.252, 8.184, 8.031], [9.455, 2.391, 5.787], [10.115, 5.702, 3.3], [5.228, 9.102, 5.874], [3.722, 5.095, 7.49], [4.118, 6.1, 10.342], [4.081, 2.578, 10.662], [2.185, 2.323, 6.691], [8.707, 10.18, 2.052], [5.72, 0.273, 0.886], [5.766, 6.57, 5.401], [8.224, 8.108, 4.425], [7.554, 2.069, 10.571]], "Sn": [[4.054, 10.139, 7.369], [4.669, 8.074, 4.097], [5.694, 1.541, 10.054], [3.348, 2.078, 5.057]], "Zn": [[8.49, 1.691, 4.14], [3.433, 2.587, 1.81], [1.922, 10.453, 4.322], [0.59, 1.855, 2.185], [7.069, 9.546, 5.4], [8.702, 2.218, 9.039], [8.456, 8.136, 10.717], [7.958, 1.233, 1.543], [2.189, 10.156, 10.296], [1.285, 0.656, 7.422], [7.634, 6.234, 4.6], [1.628, 4.843, 7.523], [0.572, 2.813, 5.489], [9.058, 4.199, 2.5], [6.205, 4.303, 7.878], [1.716, 7.823, 3.912], [3.452, 5.408, 3.049], [3.15, 7.167, 1.009], [8.535, 5.01, 10.116], [4.829, 4.396, 0.248], [6.461, 5.956, 1.906], [6.258, 1.829, 6.775], [10.369, 10.626, 9.637], [3.243, 6.64, 8.709], [5.95, 6.644, 9.874], [5.467, 0.443, 2.833], [8.438, 6.825, 7.662], [3.166, 2.584, 8.691], [8.515, 3.936, 6.498], [1.107, 8.531, 7.094], [9.868, 9.175, 4.943], [5.971, 3.53, 3.739], [5.131, 9.308, 0.116]]}}, "run_times": ["melt and quench on the learned potential PET-MAD-S 1.6 (with VASP's single points, to correct its pressure), 6 runs (99 to 103 atoms): 2,435 to 4,772 s each on 16 vCPUs (AMD EPYC, Intel Xeon).", "r²SCAN+rVV10 relaxation in VASP, 6 runs (99 to 103 atoms): 875 to 3,834 s each on 16 vCPUs (AMD EPYC).", "r²SCAN response to a field in VASP, 4 runs (99 to 103 atoms): 2,355 to 3,994 s each on 16 vCPUs (AMD EPYC).", "r²SCAN+rVV10 force constants in VASP, 4 runs (99 to 103 atoms): 2,336 to 2,729 s each on 16 vCPUs (AMD EPYC).", "r²SCAN+rVV10 elastic constants in VASP, 6 runs (99 to 103 atoms): 2,748 to 7,048 s each on 16 vCPUs (AMD EPYC, Intel Xeon).", "HSE06 levels in VASP, 4 runs (99 to 103 atoms): 315 to 588 s each on 16 vCPUs (AMD EPYC).", "r²SCAN optical spectrum in VASP, 4 runs (99 to 103 atoms): 1,930 to 3,170 s each on 16 vCPUs (AMD EPYC)."]}